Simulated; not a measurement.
{"formula": "CuMnCrS4", "space_group": "Imma", "property": "lattice thermal conductivity", "of": {"temperature_K": 300}, "method": {"name": "the phonons' Boltzmann equation with three-phonon, four-phonon and isotope scattering but none by electrons or spins, and wave-like tunnelling between branches, on forces from r²SCAN", "program": "The DFT code, phono3py 4.13 and FourPhonon 1.3, with our own scripts for the force constants", "known_error": "In our test on six metals, against the lattice's part in published calculations that have the electrons' scattering, three came within 15% and three were about 2 to 4 times too high, and four carbides and nitrides that we checked for their high values were 4 to 9 times too high."}, "notes": ["The conductivity is a mean over directions, for the perfect lattice as it is at 0 K, whether or not that survives to this temperature.", "The force constants were fitted to the forces in 100 randomly displaced supercells, without the long-range forces of Born charges, which need a gap.", "The forces are those of the ferromagnetic state that was calculated, at 0 K. Heat that the spins carry is left out, and so is their scattering of phonons. That scattering would lower the lattice's part, above all where the spins are disordered.", "In r²SCAN the crystal has no gap, or one of under 0.1 eV. Heat that electrons carry, which is most of a good metal's, is left out, and so is their scattering of phonons. In our test, InAs, InSb and black phosphorus, whose calculated gaps are under 0.1 eV, came within 13% of their measured conductivities. Cu, TiC and θ-TaN came within 15% of the lattice's part in published calculations that have that scattering, but W was 4 times as high. Al was about 2 to 3.5 times as high as published even without it. TiN, HfN, TaC and NbC, which were checked for their high values, were 4 to 9 times as high as published lattice parts.", "The strongest bonds set the cubic forces' share, which says little of a loosely held atom.", "The carriers' medians are weighted by the heat that each mode carries, and that of the free path needn't be the product of the other two. These medians follow whichever modes still carry the heat, so more scattering can raise them.", "Branches are counted from the lowest at each wavevector.", "The phonons' mesh has 490 wavevectors, and a listed mode's share of the heat is that of all its equivalent wavevectors together. The modes nearest Γ also stand for the longer waves that the mesh misses, so their shares, and those of the lowest frequencies, depend on the mesh.", "Tunnelling between branches is in the conductivity, and is left out of the shares of the heat and of the medians.", "The crystal is taken as perfectly ordered, and any mixing of its elements on one kind of site, as in a solid solution, would usually lower the conductivity, and greatly if their masses differ widely.", "An element's sites are numbered in the order in which the structure lists them.", "The heat capacity and the diffusivity too are the vibrations' alone.", "The supercells' electrons are smeared by 0.2 eV, which weakens any anomaly that comes from the Fermi surface.", "Wavevectors q are in the reciprocal axes of the conventional cell.", "The remaining notes are on the crystal's structure and ground state.", "Without a U, r²SCAN can turn an insulating sulfide or selenide with moments into a metal, as r²SCAN did GaV₄S₈ in our tests, though most such metals had no gap in HSE06 either.", "r²SCAN can give a metal moments that are too large, or that the real one lacks, and can choose the wrong order."], "structure": {"cell": {"a": 6.982, "b": 6.958, "c": 9.808}, "sites": [["Cu", "4e", 0, 0.25, 0.6218], ["Mn", "4c", 0.25, 0.25, 0.25], ["Cr", "4a", 0, 0, 0], ["S", "8h", 0, 0.0161, 0.2442], ["S", "8i", 0.2339, 0.25, 0.0091]], "relaxed_in": "r²SCAN", "starting_structure": "a calculated one from the Alexandria database"}, "values": {"conductivity_W_per_m_K": 15, "conductivity_by_axis_W_per_m_K": {"a": 14, "b": 15, "c": 16}, "isotopically_pure_conductivity_W_per_m_K": 15, "conductivity_in_100_nm_grains_W_per_m_K": 6.1, "conductivity_by_axis_within_one_100_nm_grain_W_per_m_K": {"a": 6.0, "b": 6.3, "c": 6.0}, "frequency_below_which_heat_is_carried_in_100_nm_grains_cm-1": {"50%": 76, "90%": 178}, "percent_of_heat_by_the_lowest_three_branches_in_100_nm_grains": 73, "lattice_thermal_diffusivity_mm2_per_s": 6.8, "isochoric_heat_capacity_MJ_per_m3_K": 2.16, "heat_carriers": {"median_free_path_nm": 170, "median_speed_km_per_s": 3.1, "median_lifetime_ps": 43, "percent_of_heat_capacity_that_carries_half_the_heat": 0.49}, "frequency_below_which_heat_is_carried_cm-1": {"50%": 50, "90%": 116}, "percent_of_heat_by_frequency_cm-1": {"0 to 40": 36, "40 to 60": 25, "60 to 80": 16, "80 to 100": 9, "100 to 120": 3, "120 to 140": 1, "140 to 160": 3, "160 to 180": 2, "over 180": 4}, "percent_of_heat_by_branch": {"1": 28, "2": 39, "3": 20, "4": 2, "5": 1, "6": 0, "7 to 42": 10}, "modes_that_carry_the_most_heat": [{"branch": 2, "at": "q = (0, 0, 1/5)", "equivalent_wavevectors": 2, "frequency_cm-1": 23, "speed_km_per_s": 3.4, "lifetime_ps": 360, "percent_of_heat": 3.7}, {"branch": 2, "at": "q = (1/7, 0, 0)", "equivalent_wavevectors": 2, "frequency_cm-1": 23, "speed_km_per_s": 3.4, "lifetime_ps": 340, "percent_of_heat": 3.5}, {"branch": 1, "at": "q = (0, 0, 1/5)", "equivalent_wavevectors": 2, "frequency_cm-1": 23, "speed_km_per_s": 3.3, "lifetime_ps": 340, "percent_of_heat": 3.3}, {"branch": 2, "at": "q = (0, 1/7, 0)", "equivalent_wavevectors": 2, "frequency_cm-1": 23, "speed_km_per_s": 3.3, "lifetime_ps": 300, "percent_of_heat": 3.1}, {"branch": 2, "at": "q = (1/7, 1/7, 1/5)", "equivalent_wavevectors": 8, "frequency_cm-1": 39, "speed_km_per_s": 3.2, "lifetime_ps": 100, "percent_of_heat": 3.0}, {"branch": 2, "at": "q = (1/7, 1/7, 0)", "equivalent_wavevectors": 4, "frequency_cm-1": 32, "speed_km_per_s": 3.2, "lifetime_ps": 180, "percent_of_heat": 2.9}, {"branch": 1, "at": "q = (1/7, 1/7, 0)", "equivalent_wavevectors": 4, "frequency_cm-1": 32, "speed_km_per_s": 3.2, "lifetime_ps": 170, "percent_of_heat": 2.7}, {"branch": 3, "at": "q = (0, 1/7, 0)", "equivalent_wavevectors": 2, "frequency_cm-1": 41, "speed_km_per_s": 5.9, "lifetime_ps": 84, "percent_of_heat": 2.7}], "heat_capacity_weighted_anharmonic_linewidth_percent_of_frequency": 0.98, "cubic_forces_at_classical_thermal_displacements_percent_of_harmonic": 17, "four_phonon_percent_of_heat_carrying_phonons_scattering": 5, "tunnelling_percent_of_conductivity": 2}, "ground_state": {"method": "r²SCAN", "program": "dft", "energy_above_hull_meV_per_atom": 0, "magnetic_order": "ferromagnetic"}, "notes_on_the_results": {"notes": ["The conductivity would be 6% higher without four-phonon scattering, and 1% lower in the relaxation-time approximation.", "Our own correction for the longest sound waves, which phono3py's mesh samples poorly, gives 18% of the conductivity.", "The grains' walls are taken to scatter every phonon. The conductivity in grains includes 0.24 W/(m K) of tunnelling, which was calculated again with the walls' scattering added to the modes' widths. The values by axis within one grain include tunnelling.", "By the fitted force constants, the lowest optical mode at Γ is 121 cm⁻¹, moving the atoms mostly along b, with 91% of its kinetic energy on Cu; and the lowest mode of the waves that double the cell, at q = (1/2, 0, 1/2), is 73 cm⁻¹, moving the atoms mostly along b, with 41% of its kinetic energy on S (26% on S2 and 15% on S1), 25% on Cr, 21% on Cu and 14% on Mn. A mode can be low because its atoms are heavy, so these shares needn't show which atom is held most loosely.", "A separate calculation of its harmonic spectrum, by frozen waves, found no imaginary mode at its own wavevectors."]}, "run_times": {"this_property": ["Drawing of randomly displaced supercells: 1 s on 4 vCPUs (AMD EPYC).", "r²SCAN single point, 104 runs (spin-polarised): from 30 s (42 atoms, 24 k-points) to 3.8 min (42 atoms, 60 k-points) on 16 vCPUs, summing to 2.0 h.", "phono3py and FourPhonon, phonon Boltzmann transport with three-phonon scattering and randomly sampled four-phonon processes, after a fit of force constants to given forces (14 atoms, 490 three-phonon q-points): 4.5 min on 16 vCPUs (AMD EPYC).", "Together these used 33 vCPU-hours."]}}